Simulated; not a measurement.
{"formula": "Ta2C", "space_group": "P-3m1", "property": "dilute substitutional solute", "of": {"solute": "Ba", "on_the_site_of": "Ta"}, "method": {"name": "r²SCAN supercell, relaxed in a fixed cell and corrected for its strain", "program": "dft", "known_error": "In pure non-magnetic metals, plain r²SCAN missed 22 measured heats of solution by 0.13 eV on average and up to 0.5, 32 changes of volume by 0.6 Å³ and up to 3.8, with transition metals' the worst, and 18 bindings with a vacancy by 0.07 eV and up to 0.2, and all three heats at saturation were 0.3 to 0.7 eV too high; no compound was checked."}, "notes": ["One atom of Ba took the place of one of Ta in a supercell of 54 atoms that repeats every 9.3 Å, and the atoms were relaxed in the fixed cell.", "The values leave out spin–orbit coupling."], "caution": "The crystal's structure or ground state is in some doubt; see the notes after the results.", "values": {"replaces": "Ta", "heat_of_solution_from_its_element_eV": 6.96, "chemical_potential_of_the_replaced_atom_for_that_heat_from_its_element_eV": -0.64, "heat_of_solution_at_saturation_eV": 6.96, "change_of_volume_Å3_per_solute_atom": 9.3, "strongest_binding_with_a_neighbouring_vacancy_eV": 4.03, "that_vacancy_is_of": "Ta"}, "structure": {"cell": {"a": 3.11, "c": 4.943}, "sites": [["Ta", "2d", "1/3", "2/3", 0.2534], ["C", "1a", 0, 0, 0]], "relaxed_in": "r²SCAN", "starting_structure": "a measured one from the Crystallography Open Database"}, "ground_state": {"method": "r²SCAN", "program": "dft", "energy_above_hull_meV_per_atom": 0, "magnetic_order": "none"}, "notes_on_the_results": {"notes": ["Its heat of solution on Ta is 6.96 eV, counted from bcc Ba (space group Im-3m). That is for the growth of the host that favours the solute most, with a chemical potential, counted from the element at 0 K, of −0.64 eV for Ta, in equilibrium with solid Ta₄C₃ from our own calculations. None of the compounds of Ba that were calculated would form first in that growth, so the heat at saturation is the same. The higher the heat at saturation, the less dissolves there. The other elements' sites weren't calculated, and may be cheaper.", "Relaxing moves the nearest atoms: 3 C by 0.06 Å outwards. The Ba ends 0.50 Å off the site, and as nearest neighbours has 3 C at 2.57 Å and 3 Ta at 2.77 Å. By the cell's stress and the host's bulk modulus, each atom of Ba would swell the crystal by 9.3 Å³, or 67% of a mean atom's volume. For the fixed cell's strain, 0.07 eV has been taken off its energy there. For a large misfit, larger cells changed the heats by up to 0.2 eV in our three tests, and may change them by more. This state has no moments, and no run started with one on the solute.", "Its binding energy with a vacancy of Ta at 3.03 Å is 4.03 eV, so they attract. There the Ba, which is on Ta, moves 1.33 Å towards the empty site, which is 44% of the way. With other neighbours it is 1.75 eV for C at 2.19 Å, 1.24 eV for Ta at 3.11 Å and −0.37 eV for Ta at 3.08 Å. Each is counted from the solute and the vacancy in cells of their own, with every cell corrected for its strain. A lone vacancy takes 2.69 eV on C and 4.81 eV on Ta, in the growth for which the heat of solution is given. The vacancies' order may differ at other chemical potentials. No other form of a vacancy was sought, such as one in which another element's atom has moved in or two neighbours have bonded, and that can be much cheaper. A vacancy of Ta is rare on its own, as it takes over 0.3 eV more than the cheapest. But at its best place beside the Ba it's cheaper than any lone vacancy, and no other there is over 0.3 eV cheaper still, so its binding counts.", "No site between the atoms was calculated. The cell without a vacancy was relaxed again after the Ba had been pushed 0.3 Å off its place, so that no symmetry could hold it. That gained no more than 0.02 eV. The cells with a vacancy kept their starting symmetry. A lower form may still have been missed. Zero-point motion and the entropy of vibrations are left out.", "The remaining notes are on the crystal's structure and ground state.", "Learned potentials relaxed some other structures of this formula and put them higher, and DFT didn't calculate them, so one may still be lower."]}, "run_times": {"this_property": ["Choice of a supercell: 4 s on 16 vCPUs (Intel Xeon).", "r²SCAN single point, 3 runs (3 atoms, 4,374 k-points): 35 to 93 s each on 4 vCPUs, summing to 2.8 min.", "r²SCAN single point, 14 runs: from 26 s (53 atoms, 3×3×3 k-mesh, spin-polarised) to 5.6 min (53 atoms, 243 k-points) on 16 vCPUs (AMD EPYC), summing to 28 min.", "r²SCAN relaxation in a fixed cell, 15 runs (3×3×3 k-mesh): from 18 s (54 atoms, 4 steps) to 2.5 min (54 atoms, 6 steps) on 16 vCPUs, summing to 15 min.", "Together these used 12 vCPU-hours.", "Its runs, timed or not, include those on the perfect crystal, but not any shared ones behind its elements' energies and its competing phases."]}}